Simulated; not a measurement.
{"formula": "KRhVS3", "space_group": "P2_1/m", "property": "effective masses", "method": {"name": "r²SCAN without spin–orbit coupling or phonons, as the bare bands' conductivity masses, averaged over each edge's carriers at 300 K", "program": "The DFT code and BoltzTraP2 26.3.1"}, "notes": ["A carrier's mass is the harmonic mean over directions.", "The distance to the next band is the least at one k-point, among the states within 0.1 eV of the edge.", "The moments are held in their order, which a real crystal may have lost at 300 K. Another order, even of nearly the same energy, can halve or double a heavy mass.", "The remaining notes are on the crystal's structure and ground state.", "r²SCAN can choose the wrong magnetic order, or give one to a crystal that really has none."], "caution": "Some of these results are doubtful; see the notes after them.", "structure": {"cell": {"a": 7.941, "b": 3.579, "c": 9.396, "beta": 112.67}, "sites": [["K", "2e", 0.001, 0.25, 0.2571], ["Rh", "2e", 0.5611, 0.25, 0.3792], ["V", "2e", 0.5014, 0.25, 0.8576], ["S", "2e", 0.247, 0.25, 0.6238], ["S", "2e", 0.3103, 0.25, -0.0026], ["S", "2e", 0.6498, 0.25, 0.676]], "relaxed_in": "r²SCAN", "starting_structure": "a calculated one from the Alexandria database"}, "values": {"electron_mass_mₑ": 4.7, "electron_masses_by_direction_mₑ": {"along b": 3.2, "at 7° from the normal to the ab plane": 3.8, "at 7° from a": 18}, "electron_density_of_states_mass_mₑ": 7.3, "effective_density_of_conduction_states_at_300_K_per_cm3": 4.9e+20, "distance_to_the_next_conduction_band_of_its_spin_eV": 0.0, "hole_mass_mₑ": 2.4, "hole_masses_by_direction_mₑ": {"along b": 1.4, "at 3° from the normal to the ab plane": 2.3, "at 3° from a": 11}, "hole_density_of_states_mass_mₑ": 2.9, "effective_density_of_valence_states_at_300_K_per_cm3": 1.2e+20, "distance_to_the_next_valence_band_of_its_spin_eV": 0.17}, "ground_state": {"method": "r²SCAN", "program": "dft", "energy_above_hull_meV_per_atom": 47, "magnetic_order": "antiferromagnetic"}, "notes_on_the_results": {"notes": ["The gap of these bands, 0.36 eV, is well under HSE06's, 1.03, but HSE06 can overstate the gaps of such compounds, so either may be the nearer.", "The real crystal may be a metal, without these band edges.", "The magnetic cell is twice as large as the crystal's primitive cell. That folds the bands, so the next band can be the same one, brought from another wavevector.", "The remaining notes are on the crystal's structure and ground state.", "Without a U, the gap in r²SCAN of a compound with moments on an open d shell can be several times too narrow."], "on_the_method": {"known_error": "We have no test on magnets or on bands as narrow as its electrons', whose masses depend strongly on the functional, and whose real carriers often hop as small polarons."}}, "run_times": {"this_property": ["r²SCAN single point with band energies, 6 runs (24 atoms, 72 k-points, spin-polarised): from 24 s (bands at 2 k-points) to 5.3 min (bands at 320 k-points) on 16 vCPUs (Intel Xeon), summing to 14 min.", "BoltzTraP2, band interpolation and Boltzmann transport (24 atoms, 14 bands, 529 irreducible k-points): 5 s on 4 vCPUs (AMD EPYC).", "Together these used 3.8 vCPU-hours."]}}